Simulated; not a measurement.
{"formula": "ZrVIr", "space_group": "Amm2", "property": "electric field gradients and quadrupole couplings", "method": {"name": "r²SCAN", "program": "dft", "known_error": "These runs use's own PAW data, which differ from the ground state's."}, "notes": ["The gradients are for atoms at rest. Vzz is the tensor's principal value of largest size. A coupling is the size of eQVzz/h, for the isotope's tabulated quadrupole moment Q (Stone, IAEA, INDC(NDS)-0833, 2021). A site's number counts its element's sites in the structure's order.", "Spin–orbit coupling is left out, which can move the gradients at and beside Ir. In our tests it moved some heavy elements' by next to nothing, and Bi's in Bi₂Se₃ by over half."], "values": {"sites": {"Zr1": {"Vzz_1e21_V_per_m2": -1.53, "asymmetry": 0.77, "isotope": "91Zr", "quadrupole_coupling_size_MHz": 6.53, "highest_NQR_line_MHz": 1.79}, "Zr2": {"Vzz_1e21_V_per_m2": 4.5, "asymmetry": 0.11, "isotope": "91Zr", "quadrupole_coupling_size_MHz": 19.1, "highest_NQR_line_MHz": 5.73}, "V1": {"Vzz_1e21_V_per_m2": -3.98, "asymmetry": 0.25, "isotope": "51V", "quadrupole_coupling_size_MHz": 5.01, "highest_NQR_line_MHz": 1.07}, "V2": {"Vzz_1e21_V_per_m2": -1.53, "asymmetry": 0.66, "isotope": "51V", "quadrupole_coupling_size_MHz": 1.92, "highest_NQR_line_MHz": 0.392}, "Ir1": {"Vzz_1e21_V_per_m2": -6.14, "asymmetry": 0.79, "Vzz_axis": "along c", "isotope": "191Ir", "quadrupole_coupling_size_MHz": 121, "highest_NQR_line_MHz": 66.6}, "Ir2": {"Vzz_1e21_V_per_m2": -22.9, "asymmetry": 0.77, "Vzz_axis": "along c", "isotope": "191Ir", "quadrupole_coupling_size_MHz": 451, "highest_NQR_line_MHz": 247}, "Ir3": {"Vzz_1e21_V_per_m2": -19.6, "asymmetry": 0.73, "Vzz_axis": "at 53° to its shortest bond (to V)", "isotope": "191Ir", "quadrupole_coupling_size_MHz": 387, "highest_NQR_line_MHz": 210}}}, "structure": {"cell": {"a": 8.153, "b": 5.295, "c": 9.201}, "sites": [["Zr", "4c", 0.1939, 0, 0], ["Zr", "4c", 0.3166, 0, 0.3305], ["V", "4c", 0.2517, 0, 0.6656], ["V", "4d", 0, 0.2459, 0.2543], ["Ir", "2a", 0, 0, 0.499], ["Ir", "2b", 0.5, 0, 0.8362], ["Ir", "4e", 0.5, 0.2482, 0.0824]], "relaxed_in": "r²SCAN", "starting_structure": "a calculated one, made by putting other elements into a structure from the Materials Project or the Crystallography Open Database and relaxing it with the learned potential PET-OMat"}, "ground_state": {"method": "r²SCAN", "program": "dft", "energy_above_hull_meV_per_atom": 77, "magnetic_order": "none"}, "notes_on_the_results": {"notes": ["By Löwdin's projections in the DFT code, Ir1's d orbitals hold 7.86 electrons, and dxy + dx²−y² − (dxz + dyz)/2 − dz² is +0.05, with z along the axis of Vzz; Ir2's d orbitals hold 7.95 electrons, and dxy + dx²−y² − (dxz + dyz)/2 − dz² is +0.10, with z along the axis of Vzz; Ir3's d orbitals hold 7.95 electrons, and dxy + dx²−y² − (dxz + dyz)/2 − dz² is +0.13, with z along the axis of Vzz. These counts move charge from anions to cations, so they compare only between sites with like neighbours, and to about 0.03 electron. A positive imbalance makes Vzz more positive, but uneven p orbitals, which aren't counted, often outweigh it.", "The gradient at Ir1, Ir2 and Ir3 is less sure than the known error says.", "At Zr1, Zr2, V1 and V2, a coarser mesh of k-points may change the gradient by up to a quarter, or by 0.04 × 10²¹ V/m² where it is small.", "The remaining notes are on the crystal's structure and ground state.", "The crystal lies 77 meV per atom above another structure of this formula, one from Alexandria in space group Imma."]}, "run_times": {"this_property": ["r²SCAN single point with electric field gradients (12 atoms, 1,008 k-points): 2.3 min on 4 vCPUs (Intel Xeon).", "r²SCAN single point with electric field gradients on a coarser k-mesh as a check (12 atoms, 480 k-points): 52 s on 4 vCPUs (Intel Xeon).", "r²SCAN single point (12 atoms, 480 k-points): 39 s on 16 vCPUs (Intel Xeon).", "Together these used 23 vCPU-minutes."]}}